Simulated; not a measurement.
{"formula": "Ca2Pd2Zn", "space_group": "C2/c", "property": "Bader charges", "method": {"name": "r²SCAN, with Bader's analysis of the density", "program": "our DFT code", "known_error": "In our tests on over 100 crystals, our DFT code's and VASP's mean charges of an element differed by 0.01 e in the median, and by about 0.3 e at most, in perchlorates, where our DFT code's match a calculation with all the electrons."}, "notes": ["A Bader charge is not an oxidation state: in a salt it's usually smaller, and in an alloy it also counts how the atoms share the space.", "Our own script averages the atoms' charges, and gives any maximum of the density on a bond between two like atoms of a non-metal or metalloid to those atoms.", "Electrons between the atoms, as in an electride, count as an atom's unless the density has a maximum there."], "caution": "The crystal's structure or ground state is in some doubt; see the notes after the results.", "values": {"mean_charges_e": {"Ca": 1.35, "Pd": -1.23, "Zn": -0.23}, "mean_basin_volumes_Å3": {"Ca": 14.7, "Pd": 27.9, "Zn": 21.4}}, "structure": {"cell": {"a": 9.914, "b": 5.624, "c": 7.864, "beta": 103.73}, "sites": [["Ca", "8f", 0.1495, 0.1374, 0.1493], ["Pd", "8f", 0.1295, 0.3664, 0.5047], ["Zn", "4e", 0, 0.6297, 0.25]], "relaxed_in": "r²SCAN", "starting_structure": "a calculated one from the Alexandria database"}, "ground_state": {"method": "r²SCAN", "program": "our DFT code", "energy_above_hull_meV_per_atom": 9, "magnetic_order": "none"}, "notes_on_the_results": {"notes": ["The remaining notes are on the crystal's structure and ground state.", "The crystal lies 9 meV per atom above another structure of this formula, one built by analogy with a form of Ca₂MgPd₂, in space group Immm."]}, "run_times": {"this_property": ["Our DFT code, r²SCAN single point with Bader charges (10 atoms, 400 k-points): 15 s on 16 vCPUs (AMD EPYC)."]}}